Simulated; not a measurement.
{"formula": "RbAgZrTe3", "space_group": "P2_1/m", "property": "band gap", "method": {"name": "HSE06, without phonons or spin–orbit coupling, but for the values that name the coupling", "program": "dft", "known_error": "In our tests on nine compounds of Cu with an early transition metal, HSE06 was usually too wide, by 0.3 eV on average, and in two such oxides of Ag it was within 0.25."}, "notes": ["The change that spin–orbit coupling makes to the gap is from HSE06 made self-consistent with it.", "Coordinates of k are in the reciprocal axes of the conventional cell.", "The remaining notes are on the crystal's structure and ground state.", "The ground state's two gaps alone don't show whether spin–orbit coupling has inverted the bands."], "structure": {"cell": {"a": 8.987, "b": 4.237, "c": 10.872, "beta": 111.55}, "sites": [["Rb", "2e", 0.2422, 0.25, 0.2121], ["Ag", "2e", 0.4255, 0.25, 0.8992], ["Zr", "2e", 0.8025, 0.25, 0.3338], ["Te", "2e", 0.4074, 0.25, 0.6381], ["Te", "2e", 0.7638, 0.25, 0.0625], ["Te", "2e", 0.9539, 0.25, 0.6279]], "relaxed_in": "r²SCAN+rVV10", "starting_structure": "a calculated one, made by putting other elements into a structure from the Materials Project or the Crystallography Open Database and relaxing it with the learned potential PET-OMat"}, "values": {"band_gap_eV": 0.64, "gap_type": "indirect", "valence_top_at": "Γ", "conduction_bottom_at": "zone-boundary point k = (0, 0, 0.5)", "least_direct_gap_eV": 0.72, "least_direct_gap_at": "Γ", "band_gap_with_spin_orbit_eV": 0.48, "least_direct_gap_with_spin_orbit_eV": 0.57}, "ground_state": {"method": "r²SCAN+rVV10", "program": "dft", "energy_above_hull_meV_per_atom": 0, "band_gap_eV": 0.32, "band_gap_with_spin_orbit_eV": 0.19, "magnetic_order": "none"}, "run_times": {"this_property": ["HSE06 single point with band energies (12 atoms, 48 k-points, bands at 2 k-points): 28 s on 32 vCPUs (Intel Xeon).", "HSE06 single point with band energies, 2 runs (12 atoms): 33 s (12 k-points, bands at 3 k-points) and 34 s (30 k-points, bands at 2 k-points) on 16 vCPUs (Intel Xeon).", "HSE06 single point (12 atoms, 48 k-points): 22 s on 32 vCPUs (Intel Xeon).", "HSE06 single point, 2 runs (12 atoms): 7 s (12 k-points) and 20 s (30 k-points) on 16 vCPUs.", "HSE06+SOC single point (12 atoms, 30 k-points): 3.9 min on 32 vCPUs (Intel Xeon).", "HSE06+SOC single point with band energies (12 atoms, 30 k-points, bands at 7 k-points): 3.6 min on 32 vCPUs (Intel Xeon).", "Together these used 4.8 vCPU-hours."]}}